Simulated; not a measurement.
{"formula": "Cr7(PO4)6", "space_group": "P-1", "property": "altermagnetism and spin splitting", "method": {"name": "r²SCAN+U (U = 1 eV on Cr)", "program": "dft", "known_error": "Its classing of a given order agreed with a second analysis for all 137 antiferromagnets in our tests, so it is as sure as the calculated order and structure."}, "notes": ["The remaining notes are on the crystal's structure and ground state.", "In our tests on oxides, the gap in r²SCAN with a U missed measured ones by 0.5 eV on average, and was about as often too wide as too narrow.", "r²SCAN+U can choose the wrong magnetic order, or give one to a crystal that really has none."], "structure": {"cell": {"a": 6.26, "b": 8.012, "c": 9.352, "alpha": 107.48, "beta": 107.96, "gamma": 100.75}, "sites": [["Cr", "1a", 0, 0, 0], ["Cr", "2i", 0.0472, 0.7094, 0.5259], ["Cr", "2i", 0.3024, 0.8322, 0.3209], ["Cr", "2i", 0.3781, 0.462, 0.1071], ["P", "2i", 0.0985, 0.5995, 0.8355], ["P", "2i", 0.2214, 0.1467, 0.7585], ["P", "2i", 0.3947, 0.243, 0.3627], ["O", "2i", 0.0052, 0.1788, 0.6427], ["O", "2i", 0.0785, 0.5487, 0.6561], ["O", "2i", 0.1151, 0.5275, 0.1596], ["O", "2i", 0.1272, 0.7975, 0.9168], ["O", "2i", 0.2039, 0.9466, 0.7014], ["O", "2i", 0.2198, 0.2126, 0.9312], ["O", "2i", 0.2515, 0.3008, 0.462], ["O", "2i", 0.2752, 0.0399, 0.241], ["O", "2i", 0.3193, 0.5474, 0.9215], ["O", "2i", 0.3609, 0.7341, 0.5084], ["O", "2i", 0.4371, 0.3613, 0.2692], ["O", "2i", 0.451, 0.2596, 0.7563]], "relaxed_in": "r²SCAN+U (U = 1 eV on Cr)", "starting_structure": "a calculated one from the Materials Project"}, "values": {"is_altermagnet": false, "largest_spin_moment_within_a_sphere_μB": 3.13}, "ground_state": {"method": "r²SCAN+U", "program": "dft", "energy_above_hull_meV_per_atom": 9, "magnetic_order": "antiferromagnetic"}, "notes_on_the_results": {"notes": ["In the calculated order, spins are opposed in all of the Cr4–Cr4 pairs at 3.00 Å and in all of the Cr2–Cr3 pairs at 3.10 Å. An element's sites are numbered as they come in the structure. The real crystal's pattern can be another.", "It isn't an altermagnet, since a translation takes one spin's atoms to the other's, which makes the two spins' bands the same at every k-point. None of the orders that were searched is one."]}}